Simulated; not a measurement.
{"material": "amorphous SiO₂/largely crystalline HfO₂ with an oxide layer of 75% B and 25% Sm", "family": "dipole layers between amorphous silica and largely crystalline hafnia", "design": {"dopant": "Sm", "codopant": "B", "share": 75}, "added_cations_1e14_per_cm2": {"B": 5.44, "Sm": 1.81}, "method": "Learned potentials made this structure. NEP89 quenched the two films, and PET-MAD relaxed them, and then, with every mass set to 25 u, melted the middle of the stack at 5000 K, held it at 3200 K for 4.5 ps, cooled it to 1400 K in 9 ps and then to 100 K, and relaxed it. r²SCAN in our DFT code at 500 eV (PAW, Γ point, dipole correction) then relaxed it for up to 12 steps, towards 0.12 eV/Å. Atoms tagged 0 stayed where the potentials put them, and those tagged 2 moved as one body. The undoped stacks' and crystalline oxides' values were calculated beforehand in our DFT code, with the same PAW files. A threshold shift is the vacuum step of a blank, which is the same stack with a layer of HfO₂, less this stack's. The learned potential is poor for open 4f shells, so it melted Y in place of Sm, and only the DFT relaxation tells the two apart. There Sm is trivalent, with its 4f electrons held in the core, so their levels are left out of the gap.", "check_against_measurements": "This method missed its check: for six elements, differences between mean shifts were 0.32 V off, where 0.25 was allowed and predicting no change gives 0.44. That supports a large change's direction, and not its size. The other quantities are unchecked. No measured shift was compared for B. No measured shift was compared for Sm.", "limits": "There is no silicon channel, gate metal or fixed charge, and the layer was put at the interface by hand. The potentials have no explicit long-range electrostatics. PET-MAD's energies favour large dipoles more than r²SCAN's do, so it probably exaggerates differences between layers. The slab's free faces can set its gap. The melt's height is fixed by an assumed volume for each oxide, which the added thickness mostly repeats.", "note": "This is one small glass. Its step scatters from glass to glass by 0.6 to 1.2 V, depending on the layer, so only the mean of many is a prediction. A state's shares are as our DFT code divides it among the atoms, and another division would give other shares.", "caution": "Some of these results are doubtful; see the notes after them.", "zero_of_the_shifts": "The blank only adds HfO₂ to HfO₂, which should shift nothing, yet its vacuum step lies 0.26 ± 0.05 V from that of the stack with no layer, for an unknown cause. So the zero of these shifts is unsure by about that much, and those from the blank were mostly more negative than the measured ones. This layer's mean shift is negative from the blank and positive from the stack with no layer, so the calculation doesn't show which way it moves a threshold.", "threshold_shift_of_all_cells_V": {"mean": -0.208, "standard_error": 0.078, "cells": 127, "mean_from_the_stack_with_no_layer": 0.052}, "r2SCAN": {"vacuum_step_hafnia_less_silica_eV": -2.465, "slab_gap_eV": 3.244, "highest_filled_state_shares": {"O": 0.95, "Si": 0.03, "Hf": 0.0, "Sm": 0.01, "B": 0.0}, "lowest_empty_state_shares": {"O": 0.4, "Si": 0.0, "Hf": 0.6, "Sm": 0.0, "B": 0.0}, "threshold_shift_V": 1.717, "largest_force_left_eV_per_angstrom": 0.044, "dopants": {"B": {"effective_coordination_number": 2.97, "oxygen_bond_angstrom": 1.375, "share_of_its_oxygens_on_Si": 0.31, "share_of_its_oxygens_on_Hf": 0.5}, "Sm": {"effective_coordination_number": 4.47, "oxygen_bond_angstrom": 2.288, "share_of_its_oxygens_on_Si": 0.2, "share_of_its_oxygens_on_Hf": 0.7}}, "Si_O_Si_bridges": 43, "oxygens_on_one_Si": 10, "O_O_bonds": 0}, "structure_from_the_learned_potentials": {"cell_angstrom": [10.5, 10.5, 29.0], "elements": "O Si Si O Si Si O O O O O O O O Si Si O Si O O Si O Si O O O O O O O O O Si Si Si Si O Si O O O O O O O O O Si Si Si O O Si O Si Si Si O O Si O Si O O O O O O O O Si O O O O Hf O Hf Hf O O Hf O O Hf O O O O O O O O O Hf O O O O Hf Hf O Hf Hf Hf O O Hf O Hf O O Hf Hf Hf O Hf O Hf Hf O Hf O O O O O O O O O O O O Hf O O Hf O O Hf Hf O O Sm B B B O O O B B O O O O O O Sm O O O B", "tags": "00111101010010011110101010000111100000111001111110000100010111100000100121211221211121122222111212121221122221222221121211111112212111122221121211111111111111111111", "positions_angstrom": [[3.792, 8.636, 7.835], [7.759, 6.128, 6.102], [9.727, 1.261, 9.714], [6.859, 10.099, 12.657], [10.444, 8.783, 9.097], [2.32, 9.128, 11.038], [2.529, 9.743, 5.905], [3.938, 4.848, 9.943], [0.84, 8.974, 7.709], [9.583, 7.409, 9.105], [9.82, 1.981, 8.237], [0.315, 0.647, 6.217], [1.011, 8.584, 10.295], [5.934, 2.507, 5.811], [5.158, 8.145, 8.576], [6.115, 0.966, 12.229], [7.627, 4.253, 12.078], [3.225, 0.95, 9.242], [4.465, 1.133, 12.377], [5.305, 6.587, 8.193], [0.988, 0.876, 12.346], [7.894, 6.068, 7.713], [4.746, 7.514, 11.594], [7.062, 10.428, 5.765], [6.507, 3.272, 9.765], [6.581, 5.103, 5.653], [7.075, 1.338, 7.963], [5.059, 8.904, 5.528], [7.426, 7.683, 5.692], [5.299, 8.156, 10.193], [3.168, 7.87, 11.595], [6.266, 0.907, 10.584], [7.886, 3.678, 10.615], [0.003, 4.905, 6.24], [1.467, 10.311, 6.99], [2.9, 5.617, 6.034], [6.392, 8.9, 7.833], [5.436, 4.038, 6.119], [4.008, 3.772, 12.107], [4.912, 5.902, 11.792], [8.702, 2.235, 10.516], [0.161, 3.307, 6.087], [8.515, 2.015, 5.914], [5.486, 8.011, 12.91], [1.878, 10.025, 12.295], [0.428, 1.183, 10.847], [2.986, 2.113, 10.342], [10.248, 0.075, 15.032], [6.103, 1.763, 9.212], [7.073, 1.446, 6.345], [10.377, 5.223, 7.839], [4.625, 1.343, 8.543], [3.629, 8.592, 6.199], [8.739, 4.86, 9.855], [6.535, 8.962, 6.194], [9.963, 1.967, 6.617], [4.356, 5.309, 8.458], [2.027, 2.093, 12.771], [9.2, 5.596, 5.519], [3.403, 2.252, 11.899], [3.223, 10.042, 10.045], [6.792, 8.753, 13.522], [9.545, 10.145, 9.36], [1.372, 5.433, 5.566], [4.016, 4.548, 5.447], [2.956, 5.472, 7.66], [5.168, 4.098, 7.734], [2.117, 0.875, 8.064], [10.397, 0.608, 13.494], [3.246, 7.139, 5.627], [9.157, 5.873, 8.692], [6.668, 2.071, 13.232], [4.267, 7.482, 23.553], [1.018, 3.91, 19.895], [0.77, 10.296, 23.508], [5.783, 0.442, 19.458], [4.374, 9.283, 19.883], [0.769, 3.676, 22.018], [4.27, 8.928, 22.03], [9.97, 5.158, 17.381], [6.021, 5.091, 21.536], [2.514, 10.046, 19.385], [1.41, 3.124, 17.115], [3.887, 1.216, 19.463], [4.268, 3.675, 22.02], [6.371, 10.387, 17.695], [9.825, 1.371, 15.879], [6.021, 10.341, 21.546], [0.768, 5.042, 23.493], [7.767, 10.295, 23.507], [7.771, 5.042, 23.493], [2.519, 5.09, 21.537], [7.676, 3.841, 19.802], [1.199, 10.002, 15.571], [2.8, 5.668, 19.566], [7.766, 2.238, 23.549], [1.128, 1.163, 19.589], [7.766, 7.482, 23.551], [9.104, 9.513, 15.313], [6.018, 6.338, 23.123], [8.056, 5.914, 16.91], [4.267, 2.236, 23.551], [0.769, 8.929, 22.033], [9.961, 3.186, 16.44], [7.639, 9.264, 16.698], [2.52, 2.561, 21.735], [9.519, 7.815, 21.741], [7.769, 8.929, 22.032], [9.518, 10.342, 21.551], [6.396, 6.958, 19.455], [6.018, 7.815, 21.74], [2.518, 10.342, 21.548], [9.518, 6.336, 23.123], [9.517, 1.094, 23.132], [2.518, 6.337, 23.123], [1.852, 8.647, 17.47], [9.708, 4.645, 19.377], [0.769, 2.238, 23.547], [9.481, 0.993, 19.513], [6.018, 1.09, 23.13], [4.446, 6.664, 19.593], [9.548, 8.128, 19.264], [6.544, 9.007, 15.087], [9.231, 9.947, 18.309], [2.424, 0.365, 17.481], [0.762, 9.024, 19.975], [7.596, 1.148, 19.933], [9.518, 2.563, 21.737], [4.273, 10.294, 23.504], [6.845, 7.56, 17.56], [4.27, 5.041, 23.493], [3.86, 2.848, 17.24], [8.48, 6.32, 19.326], [0.692, 6.511, 19.217], [2.46, 2.543, 18.814], [9.52, 5.09, 21.535], [6.017, 2.562, 21.736], [7.767, 3.677, 22.018], [2.519, 7.816, 21.741], [3.722, 3.913, 19.745], [0.964, 6.841, 17.149], [2.519, 1.092, 23.13], [7.632, 8.602, 19.97], [0.769, 7.482, 23.552], [2.73, 4.179, 15.855], [8.59, 6.831, 14.008], [6.774, 3.916, 18.753], [0.291, 5.537, 14.588], [9.483, 7.595, 17.226], [0.357, 4.183, 14.781], [1.316, 6.227, 15.243], [5.144, 3.245, 17.023], [4.296, 4.822, 11.251], [5.314, 3.902, 15.831], [6.087, 2.92, 18.087], [2.575, 5.614, 17.527], [7.73, 6.332, 14.976], [6.552, 5.186, 18.22], [8.144, 7.833, 13.21], [6.927, 3.939, 14.09], [9.844, 6.254, 13.899], [9.538, 2.748, 18.453], [8.138, 4.01, 16.027], [1.815, 9.886, 16.776]]}, "structure_after_r2SCAN": {"cell_angstrom": [10.5, 10.5, 29.0], "elements": "O Si Si O Si Si O O O O O O O O Si Si O Si O O Si O Si O O O O O O O O O Si Si Si Si O Si O O O O O O O O O Si Si Si O O Si O Si Si Si O O Si O Si O O O O O O O O Si O O O O Hf O Hf Hf O O Hf O O Hf O O O O O O O O O Hf O O O O Hf Hf O Hf Hf Hf O O Hf O Hf O O Hf Hf Hf O Hf O Hf Hf O Hf O O O O O O O O O O O O Hf O O Hf O O Hf Hf O O Sm B B B O O O B B O O O O O O Sm O O O B", "tags": "00111101010010011110101010000111100000111001111110000100010111100000100121211221211121122222111212121221122221222221121211111112212111122221121211111111111111111111", "positions_angstrom": [[3.792, 8.636, 7.835], [7.759, 6.128, 6.102], [9.681, 1.246, 9.674], [6.746, 10.208, 12.59], [10.395, 8.799, 9.066], [2.237, 9.189, 11.025], [2.529, 9.743, 5.905], [3.958, 4.885, 9.96], [0.84, 8.974, 7.709], [9.569, 7.408, 9.1], [9.82, 1.981, 8.237], [0.315, 0.647, 6.217], [0.92, 8.669, 10.3], [5.934, 2.507, 5.811], [5.158, 8.145, 8.576], [6.006, 1.064, 12.187], [7.582, 4.336, 11.948], [3.218, 0.978, 9.233], [4.359, 1.197, 12.36], [5.305, 6.587, 8.193], [0.914, 0.945, 12.235], [7.894, 6.068, 7.713], [4.614, 7.559, 11.561], [7.062, 10.428, 5.765], [6.516, 3.304, 9.693], [6.581, 5.103, 5.653], [7.075, 1.338, 7.963], [5.059, 8.904, 5.528], [7.426, 7.683, 5.692], [5.249, 8.158, 10.191], [3.034, 7.868, 11.512], [6.183, 0.984, 10.565], [7.891, 3.672, 10.54], [0.003, 4.905, 6.24], [1.467, 10.311, 6.99], [2.9, 5.617, 6.034], [6.392, 8.9, 7.833], [5.436, 4.038, 6.119], [3.917, 3.833, 12.137], [4.818, 5.954, 11.868], [8.667, 2.207, 10.509], [0.161, 3.307, 6.087], [8.515, 2.015, 5.914], [5.246, 8.161, 12.878], [1.812, 10.095, 12.291], [0.457, 1.198, 10.704], [2.975, 2.19, 10.29], [10.001, 0.239, 14.777], [6.088, 1.796, 9.176], [7.073, 1.446, 6.345], [10.377, 5.223, 7.839], [4.625, 1.343, 8.543], [3.629, 8.592, 6.199], [8.797, 4.814, 9.816], [6.535, 8.962, 6.194], [9.963, 1.967, 6.617], [4.356, 5.309, 8.458], [1.926, 2.175, 12.698], [9.2, 5.596, 5.519], [3.322, 2.313, 11.857], [3.192, 10.09, 10.07], [6.609, 8.854, 13.398], [9.466, 10.143, 9.309], [1.372, 5.433, 5.566], [4.016, 4.548, 5.447], [2.956, 5.472, 7.66], [5.168, 4.098, 7.734], [2.117, 0.875, 8.064], [10.196, 0.767, 13.252], [3.246, 7.139, 5.627], [9.157, 5.873, 8.692], [6.55, 2.174, 13.182], [4.122, 7.723, 23.197], [0.876, 4.136, 19.551], [0.625, 10.537, 23.152], [5.619, 0.738, 19.115], [4.254, 9.521, 19.527], [0.624, 3.917, 21.662], [4.125, 9.169, 21.675], [9.822, 5.361, 17.034], [5.876, 5.332, 21.18], [2.374, 10.246, 19.031], [1.215, 3.307, 16.753], [3.689, 1.434, 19.14], [4.124, 3.916, 21.664], [6.214, 10.652, 17.384], [9.564, 1.525, 15.636], [5.876, 10.582, 21.19], [0.623, 5.283, 23.137], [7.622, 10.537, 23.151], [7.626, 5.284, 23.137], [2.374, 5.331, 21.181], [7.526, 4.054, 19.474], [0.943, 10.153, 15.298], [2.623, 5.878, 19.192], [7.622, 2.479, 23.193], [0.966, 1.364, 19.261], [7.622, 7.724, 23.196], [8.858, 9.667, 14.989], [5.873, 6.579, 22.767], [7.863, 6.121, 16.676], [4.122, 2.477, 23.195], [0.624, 9.171, 21.677], [9.759, 3.369, 16.118], [7.485, 9.467, 16.474], [2.375, 2.802, 21.38], [9.374, 8.056, 21.385], [7.624, 9.17, 21.676], [9.373, 10.583, 21.195], [6.196, 7.182, 19.166], [5.873, 8.056, 21.384], [2.373, 10.583, 21.193], [9.373, 6.578, 22.767], [9.372, 1.336, 22.776], [2.374, 6.579, 22.767], [1.688, 8.803, 17.143], [9.566, 4.859, 19.026], [0.624, 2.479, 23.192], [9.331, 1.21, 19.187], [5.873, 1.332, 22.774], [4.241, 6.904, 19.313], [9.42, 8.318, 18.932], [6.337, 9.075, 14.954], [9.091, 10.151, 18.002], [2.235, 0.542, 17.139], [0.625, 9.235, 19.632], [7.452, 1.381, 19.614], [9.373, 2.804, 21.382], [4.128, 10.535, 23.149], [6.652, 7.761, 17.295], [4.125, 5.283, 23.137], [3.662, 2.935, 16.91], [8.314, 6.512, 18.955], [0.516, 6.717, 18.866], [2.266, 2.744, 18.468], [9.375, 5.331, 21.18], [5.872, 2.804, 21.381], [7.622, 3.918, 21.663], [2.374, 8.057, 21.385], [3.55, 4.138, 19.368], [0.786, 7.006, 16.772], [2.374, 1.334, 22.775], [7.505, 8.8, 19.637], [0.624, 7.723, 23.196], [2.595, 4.338, 15.414], [8.438, 6.966, 13.686], [6.569, 4.139, 18.48], [0.06, 5.674, 14.207], [9.303, 7.804, 16.914], [0.044, 4.325, 14.41], [1.085, 6.348, 14.88], [4.913, 3.446, 16.8], [4.238, 4.876, 11.276], [5.066, 4.206, 15.67], [5.848, 3.125, 17.864], [2.397, 5.816, 17.163], [7.663, 6.474, 14.727], [6.308, 5.401, 17.977], [7.9, 7.939, 12.924], [6.689, 4.164, 13.913], [9.676, 6.422, 13.476], [9.4, 2.965, 18.148], [7.893, 4.174, 15.913], [1.617, 10.042, 16.467]]}, "notes_on_the_results": {"known_limit": "Where our DFT code holds a lanthanide's 4f shell in the core, it uses pslibrary's PAW files with an added f projector. That projector was set by agreement with VASP, so a repeat in VASP isn't wholly independent. "}, "run_times": ["melt and quench of 2 cells with the learned potential PET-MAD, 64 runs (164 atoms): 2,184 to 7,458 s each on 4 vCPUs (AMD EPYC, Intel Xeon).", "r²SCAN relaxation in our DFT code, 128 runs (164 atoms): 127 to 865 s each on 16 vCPUs (AMD EPYC, Intel Xeon).", "HSE06 single point in our DFT code, 4 runs (164 atoms): 640 to 742 s each on 16 vCPUs (AMD EPYC, Intel Xeon)."]}